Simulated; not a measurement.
{"material": "amorphous Zr₅₀Bi₄₀Nb₁₀ oxide", "nominal_atomic_percent": {"Bi": 14.04, "Nb": 3.51, "O": 64.91, "Zr": 17.54}, "how_its_cells_were_made": "The learned potential PET-MAD-S 1.6 cooled 6 melts of about 101 atoms (starting temperature 3600 to 4400 K) at 80 to 97 K/ps, with its pressure corrected to DFT's, to 45% of their starting temperature, and then to 300 K in a few ps. VASP, in r²SCAN+rVV10 without spin, then relaxed each glass's atoms and volume at 0 K. Springs kept the hot anions from pairing. So fast a quench leaves more disorder than a real glass has, and the composition may really crystallise or unmix.", "cell": "Number 2 of 6. One cell's values scatter about the glass's.", "atoms_in_the_cell": {"Bi": 15, "Nb": 3, "O": 66, "Zr": 18}, "structure": {"method": "A learned potential's quench, last relaxed in r²SCAN+rVV10 by our DFT code.", "cubic_cell_side_angstrom": 11.328, "positions_angstrom": {"Bi": [[2.66, 4.96, 10.45], [9.46, 11.3, 10.01], [6.58, 4.07, 1.98], [1.47, 10.9, 4.24], [11.32, 9.88, 1.22], [4.12, 6.16, 4.94], [4.97, 7.2, 0.54], [1.61, 3.74, 6.39], [8.59, 7.37, 1.36], [7.71, 7.53, 5.37], [8.77, 4.2, 4.95], [7.71, 8.49, 8.68], [6.04, 0.99, 4.36], [9.33, 1.67, 2.56], [10.66, 6.68, 9.7]], "Nb": [[1.11, 1.88, 0.63], [4.68, 6.15, 8.27], [3.0, 3.54, 2.72]], "O": [[1.02, 2.88, 2.36], [2.95, 2.66, 0.7], [3.07, 6.86, 9.51], [4.64, 10.41, 4.82], [11.0, 0.53, 0.27], [4.45, 4.68, 2.34], [10.66, 10.87, 2.93], [3.86, 7.21, 6.94], [10.49, 5.39, 5.53], [2.23, 9.58, 5.77], [3.16, 10.94, 10.2], [4.55, 1.88, 9.45], [0.75, 5.03, 9.52], [10.48, 6.15, 0.45], [8.41, 7.2, 10.39], [0.88, 2.12, 5.32], [7.71, 3.69, 0.02], [8.1, 0.8, 0.2], [5.46, 7.98, 5.22], [5.63, 0.22, 11.22], [0.57, 9.2, 9.54], [9.68, 1.14, 4.61], [7.62, 5.96, 4.04], [6.61, 3.56, 8.99], [2.06, 0.32, 1.37], [6.85, 0.64, 8.9], [7.16, 9.75, 10.26], [5.15, 4.92, 6.84], [0.02, 7.79, 6.97], [5.26, 5.68, 10.2], [3.08, 2.36, 7.18], [5.63, 2.44, 0.92], [4.17, 11.19, 7.68], [11.32, 6.6, 2.95], [6.1, 2.07, 6.35], [1.24, 9.08, 3.12], [4.64, 8.85, 10.49], [7.5, 2.57, 3.49], [0.99, 0.27, 7.8], [6.46, 8.54, 1.54], [7.95, 11.26, 2.8], [9.1, 9.48, 0.89], [5.82, 9.22, 7.93], [9.75, 8.39, 4.7], [1.38, 2.12, 10.05], [3.92, 1.88, 2.99], [2.9, 4.0, 4.5], [7.53, 11.16, 5.58], [4.01, 7.7, 2.94], [9.22, 1.98, 9.48], [2.04, 6.74, 4.66], [9.76, 4.05, 3.04], [9.11, 2.49, 6.72], [2.12, 7.9, 0.6], [1.93, 5.23, 1.88], [0.16, 2.83, 7.78], [6.64, 6.6, 8.36], [3.59, 4.5, 8.6], [9.36, 4.95, 9.26], [6.91, 6.05, 0.72], [11.03, 3.35, 0.27], [5.29, 10.83, 2.24], [7.44, 9.02, 3.93], [2.73, 9.14, 8.14], [9.44, 11.23, 7.58], [11.14, 10.57, 5.62]], "Zr": [[2.63, 1.02, 8.71], [10.66, 3.37, 9.51], [4.99, 3.01, 7.76], [7.37, 5.26, 10.08], [4.11, 0.93, 1.14], [11.32, 7.08, 5.08], [5.41, 9.1, 3.44], [1.96, 7.28, 2.53], [11.22, 4.8, 1.88], [5.22, 10.62, 9.41], [2.52, 8.85, 10.13], [0.86, 9.53, 7.43], [9.16, 10.4, 4.39], [6.7, 2.06, 10.5], [7.82, 1.09, 7.19], [4.16, 9.4, 6.57], [7.11, 10.49, 1.0], [10.8, 1.26, 6.49]]}}, "density": {"method": "The volume that VASP's r²SCAN+rVV10 gave after the learned potential's quench.", "known_error": "It was 4% from the measured density (root mean square) in 45 oxide glasses and dense films.", "g_per_cm3": 6.98}, "thermal_conductivity": {"method": "Calculated by the harmonic theory of Allen and Feldman, in r²SCAN+rVV10 without spin, by our plane-wave PAW DFT code. That relaxed the cell's atoms again at its volume, to 0.003 eV/Å, and found its force constants by perturbation theory, at 500 eV and Γ. They were interpolated to 4×4×4 wavevectors, with the long-ranged forces of the Born charges. A mode's diffusivity sums its couplings to the others by the heat flux, and we gave that sum's delta function a Gaussian's standard deviation of 0.98 meV, which is four spacings of the lower half of the modes. The modes have Bose–Einstein statistics, and the structure is frozen at every temperature. Anharmonicity, the long free paths of sound waves, any electrons' heat and a film's interfaces are left out.", "known_error": "It usually reads low, and it failed its check on films. For about 55 bulk oxide glasses at room temperature, it gave a median 0.8 of the measured value, and 0.65 to 1.1 for eight in ten. About a quarter of those were measured as diffusivities, which we multiplied by our own heat capacities. For 19 oxide and nitride films the median was 0.8 too, but that range was 0.5 to 1.6, and it predicted the changes between one laboratory's films no better than assuming none. In–Zn and In–Ga–Zn oxides read 0.45 to 0.75, and no oxide of Hf or Zr could be checked. Other temperatures are nearly unchecked, and the cold values can be much lower still, as Si₃N₄'s was at 100 K.", "at_300_k_w_per_m_k": 0.746, "along_x_y_and_z_at_300_k_w_per_m_k": [0.731, 0.778, 0.729], "by_temperature_w_per_m_k": {"100 K": 0.359, "150 K": 0.509, "200 K": 0.618, "250 K": 0.694, "300 K": 0.746, "400 K": 0.809, "500 K": 0.844, "600 K": 0.864}}, "dielectric_response": {"method": "Perturbation theory in r²SCAN+rVV10 by our DFT code, on a shifted 2×2×2 mesh, with the ions' part from the harmonic modes at Γ. One soft mode can dominate that part in a cell.", "known_error": "These weren't themselves checked against measurements. In 356 oxide cells both constants were a median 2% above those of a method in VASP, whose static constant erred by about 25% against measured oxides. That one was 1.6 to 1.8 times too high for five of nine films with much La or Zr, and only 0.4 to 0.6 of the four highest measured constants, those of Nb₂O₅, SrTa₂O₆, LaLuO₃ and a bismuth borate.", "electronic_dielectric_constant": 5.12, "static_dielectric_constant": 27.1, "mean_born_charges_e": {"Bi": 4.22, "Nb": 5.88, "O": -2.67, "Zr": 5.29}}, "run_times": ["r²SCAN+rVV10 relaxation, perturbation theory with a field and Allen–Feldman sums in our DFT code (102 atoms): 705 s on 16 vCPUs (AMD EPYC)."]}